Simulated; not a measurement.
{"formula": "Ca2Au2In3", "space_group": "C2/m", "property": "electric field gradients and quadrupole couplings", "method": {"name": "r²SCAN", "program": "dft", "known_error": "These runs use's own PAW data, which differ from the ground state's."}, "notes": ["The gradients are for atoms at rest. Vzz is the tensor's principal value of largest size. A coupling is the size of eQVzz/h, for the isotope's tabulated quadrupole moment Q (Stone, IAEA, INDC(NDS)-0833, 2021). A site's number counts its element's sites in the structure's order.", "Spin–orbit coupling is left out, which can move the gradients at and beside Au and In. In our tests it moved some heavy elements' by next to nothing, and Bi's in Bi₂Se₃ by over half.", "At Ca, In1 and In2, a coarser mesh of k-points may change the gradient by up to a quarter, or by 0.04 × 10²¹ V/m² where it is small."], "caution": "Some of these results are doubtful; see the notes after them.", "structure": {"cell": {"a": 10.885, "b": 4.479, "c": 7.603, "beta": 113.94}, "sites": [["Ca", "4i", 0.3538, 0, 0.2093], ["Au", "4i", 0.349, 0, 0.7853], ["In", "2a", 0, 0, 0], ["In", "4i", 0.1194, 0, 0.4415]], "relaxed_in": "r²SCAN", "starting_structure": "a calculated one from the Alexandria database"}, "values": {"sites": {"Ca": {"Vzz_1e21_V_per_m2": -1.07, "asymmetry": 0.98, "isotope": "43Ca", "quadrupole_coupling_size_MHz": 1.05, "highest_NQR_line_MHz": 0.202}, "Au": {"Vzz_1e21_V_per_m2": -6.89, "asymmetry": 0.98, "isotope": "197Au", "quadrupole_coupling_size_MHz": 91.1, "highest_NQR_line_MHz": 52.4}, "In1": {"Vzz_1e21_V_per_m2": -5.28, "asymmetry": 0.91, "isotope": "115In", "quadrupole_coupling_size_MHz": 98.5, "highest_NQR_line_MHz": 15.3}, "In2": {"Vzz_1e21_V_per_m2": 5.4, "asymmetry": 0.58, "isotope": "115In", "quadrupole_coupling_size_MHz": 101, "highest_NQR_line_MHz": 16.3}}}, "ground_state": {"method": "r²SCAN", "program": "dft", "energy_above_hull_meV_per_atom": 75, "magnetic_order": "none"}, "notes_on_the_results": {"notes": ["By Löwdin's projections in the DFT code, Au's d orbitals hold 9.63 electrons, and dxy + dx²−y² − (dxz + dyz)/2 − dz² is +0.01, with z along the axis of Vzz. These counts move charge from anions to cations, so they compare only between sites with like neighbours, and to about 0.03 electron. A positive imbalance makes Vzz more positive, but uneven p orbitals, which aren't counted, often outweigh it.", "The gradient at Au is less sure than the known error says. Those of linear gold(I) were 11 to 38% too small, and those of square-planar gold(III) up to 1.9 mm/s off, most of all where the measured one is near zero.", "Where the asymmetry is near 1, Vzz's sign and axis say little."]}, "run_times": {"this_property": ["r²SCAN single point with electric field gradients (7 atoms, 2,673 k-points): 38 s on 16 vCPUs (Intel Xeon).", "r²SCAN single point with electric field gradients on a coarser k-mesh as a check (7 atoms, 1,152 k-points): 1.8 min on 4 vCPUs (Intel Xeon).", "r²SCAN single point (7 atoms, 525 k-points): 12 s on 16 vCPUs (AMD EPYC).", "Together these used 20 vCPU-minutes."]}}